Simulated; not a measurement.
{"formula": "Zn2InGaO5", "space_group": "P6_3/mmc", "property": "lattice thermal conductivity", "of": {"temperature_K": 300}, "method": {"name": "the phonons' Boltzmann equation with three-phonon, four-phonon and isotope scattering, and wave-like tunnelling between branches, on forces from r²SCAN", "program": "The DFT code, phono3py 4.13 and FourPhonon 1.3, with our own scripts for the force constants", "known_error": "In our test of r²SCAN near 300 K on 44 crystals that are bonded in three dimensions, it lay typically 13% above single crystals' measured values and 50% above polycrystals', and one in ten was off by a factor of 2."}, "notes": ["The crystal is taken as perfectly ordered, and any mixing of its elements on one kind of site, as in a solid solution, would usually lower the conductivity, and greatly if their masses differ widely.", "The conductivity is a mean over directions, for the perfect lattice as it is at 0 K, whether or not that survives to this temperature.", "The force constants were fitted to the forces in 52 randomly displaced supercells, with Born charges found by perturbation theory with r²SCAN.", "The strongest bonds set the cubic forces' share, which says little of a loosely held atom.", "The carriers' medians are weighted by the heat that each mode carries, and that of the free path needn't be the product of the other two. These medians follow whichever modes still carry the heat, so more scattering can raise them.", "Branches are counted from the lowest at each wavevector.", "The phonons' mesh has 363 wavevectors, and a listed mode's share of the heat is that of all its equivalent wavevectors together. The modes nearest Γ also stand for the longer waves that the mesh misses, so their shares, and those of the lowest frequencies, depend on the mesh.", "Tunnelling between branches is in the conductivity, and is left out of the shares of the heat and of the medians.", "The grains' walls are taken to scatter every phonon. The values by axis within one grain have the bulk crystal's tunnelling.", "An element's sites are numbered in the order in which the structure lists them.", "Wavevectors q are in the reciprocal axes of the conventional cell.", "The remaining notes are on the crystal's structure and ground state.", "The gap of an oxide of Zn, Cd, In or tetravalent Sn in r²SCAN is often half the real one."], "structure": {"cell": {"a": 3.3, "c": 22.372}, "sites": [["Zn", "4f", "1/3", "2/3", 0.1357], ["In", "2a", 0, 0, 0], ["Ga", "2b", 0, 0, 0.25], ["O", "2c", "1/3", "2/3", 0.25], ["O", "4e", 0, 0, 0.1623], ["O", "4f", "1/3", "2/3", 0.0482]], "relaxed_in": "r²SCAN", "starting_structure": "a calculated one from the Materials Project"}, "values": {"conductivity_W_per_m_K": 23, "conductivity_by_axis_W_per_m_K": {"a": 27, "b": 27, "c": 15}, "isotopically_pure_conductivity_W_per_m_K": 24, "conductivity_in_100_nm_grains_W_per_m_K": 11, "conductivity_by_axis_within_one_100_nm_grain_W_per_m_K": {"a": 14, "b": 14, "c": 4.5}, "frequency_below_which_heat_is_carried_in_100_nm_grains_cm-1": {"50%": 106, "90%": 215}, "percent_of_heat_by_the_lowest_three_branches_in_100_nm_grains": 26, "lattice_thermal_diffusivity_mm2_per_s": 8.4, "isochoric_heat_capacity_MJ_per_m3_K": 2.77, "heat_carriers": {"median_free_path_nm": 120, "median_speed_km_per_s": 2.8, "median_lifetime_ps": 39, "percent_of_heat_capacity_that_carries_half_the_heat": 0.97}, "frequency_below_which_heat_is_carried_cm-1": {"50%": 71, "90%": 164}, "percent_of_heat_by_frequency_cm-1": {"0 to 25": 6, "25 to 50": 24, "50 to 75": 27, "75 to 100": 13, "100 to 125": 11, "125 to 150": 7, "150 to 175": 3, "175 to 200": 3, "200 to 225": 2, "over 225": 4}, "percent_of_heat_by_branch": {"1": 17, "2": 14, "3": 10, "4": 8, "5": 6, "6": 2, "7 to 54": 44}, "modes_that_carry_the_most_heat": [{"branch": 7, "at": "q = (1/11, 0, 0)", "equivalent_wavevectors": 6, "frequency_cm-1": 67, "speed_km_per_s": 6.1, "lifetime_ps": 60, "percent_of_heat": 7.0}, {"branch": 8, "at": "q = (1/11, 0, 1/3)", "equivalent_wavevectors": 12, "frequency_cm-1": 73, "speed_km_per_s": 5.3, "lifetime_ps": 40, "percent_of_heat": 5.9}, {"branch": 1, "at": "q = (1/11, 0, 1/3)", "equivalent_wavevectors": 12, "frequency_cm-1": 33, "speed_km_per_s": 2.7, "lifetime_ps": 130, "percent_of_heat": 5.1}, {"branch": 2, "at": "q = (1/11, 0, 1/3)", "equivalent_wavevectors": 12, "frequency_cm-1": 36, "speed_km_per_s": 3.1, "lifetime_ps": 84, "percent_of_heat": 4.3}, {"branch": 1, "at": "q = (1/11, 0, 0)", "equivalent_wavevectors": 6, "frequency_cm-1": 30, "speed_km_per_s": 2.7, "lifetime_ps": 160, "percent_of_heat": 3.7}, {"branch": 2, "at": "q = (1/11, 0, 0)", "equivalent_wavevectors": 6, "frequency_cm-1": 31, "speed_km_per_s": 3.1, "lifetime_ps": 110, "percent_of_heat": 3.4}, {"branch": 2, "at": "q = (0, 0, 1/3)", "equivalent_wavevectors": 2, "frequency_cm-1": 14, "speed_km_per_s": 2.9, "lifetime_ps": 920, "percent_of_heat": 3.2}, {"branch": 1, "at": "q = (0, 0, 1/3)", "equivalent_wavevectors": 2, "frequency_cm-1": 14, "speed_km_per_s": 2.9, "lifetime_ps": 920, "percent_of_heat": 3.2}], "heat_capacity_weighted_anharmonic_linewidth_percent_of_frequency": 1.3, "cubic_forces_at_classical_thermal_displacements_percent_of_harmonic": 17, "four_phonon_percent_of_heat_carrying_phonons_scattering": 7, "tunnelling_percent_of_conductivity": 1}, "ground_state": {"method": "r²SCAN", "program": "dft", "energy_above_hull_meV_per_atom": 16, "magnetic_order": "none"}, "notes_on_the_results": {"notes": ["The conductivity would be 7% higher without four-phonon scattering, and 1% lower in the relaxation-time approximation.", "Our own correction for the longest sound waves, which phono3py's mesh samples poorly, gives 12% of the conductivity.", "By the fitted force constants, the lowest optical mode at Γ is 38 cm⁻¹, moving the atoms mostly perpendicular to c, with 51% of its kinetic energy on Zn, 30% on Ga and 19% on O (12% on O2); and the lowest mode of the waves that double the cell, at A, is 21 cm⁻¹, moving the atoms mostly perpendicular to c, with 34% of its kinetic energy on Zn, 28% on In, 20% on O and 18% on Ga. Under 40 cm⁻¹ the fit can be off by tens of cm⁻¹, and can hide a weak instability.", "A separate calculation of its harmonic spectrum, by frozen waves, found no imaginary mode at its own wavevectors."]}, "run_times": {"this_property": ["Drawing of randomly displaced supercells: 2 s on 4 vCPUs (AMD EPYC).", "r²SCAN single point, 56 runs: from 7 s (54 atoms, 9 k-points) to 46 s (90 atoms, 10 k-points) on 16 vCPUs, summing to 16 min.", "r²SCAN DFPT permittivity and Born charges with their ground state (18 atoms, 128 k-points, further k-points of its own for the field's response): 34 s on 16 vCPUs (AMD EPYC).", "phono3py and FourPhonon, phonon Boltzmann transport with three-phonon scattering and randomly sampled four-phonon processes, after a fit of force constants to given forces (18 atoms, 363 three-phonon q-points): 3.6 min on 16 vCPUs (AMD EPYC).", "Together these used 5.5 vCPU-hours."]}}